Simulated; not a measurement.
{"formula": "Hf4BN3", "space_group": "Pm-3m", "property": "surface energy and work function", "of": {"face": "(2 1 0)", "terminations": ["half a plane of Hf2N2, with Hf2BN at 1.03 Å beneath it as cut", "half a plane of Hf2N2, with Hf2BN at 1.03 Å beneath it as cut"]}, "method": {"name": "r²SCAN on a slab", "program": "dft", "known_error": "In our r²SCAN tests, work functions were 0.2 eV too low on average and up to 0.7 (37 faces of 16 crystals), and five elements' mean surface energies within 21% of measurement; compounds' are untested."}, "notes": ["The surface stress is rough: in our test on one face of a metal, it went from 0.8 to 1.9 N/m with the mesh and the thickness.", "The cut leaves half of one plane on each side, and a face that ends in a whole plane can have very different values.", "The cut breaks 42.4 Hf–Hf (3.25 Å), 19.1 Hf–N (2.30 Å) and 6.4 Hf–B (2.30 Å) bonds per nm², for the two new faces together.", "The slab's two sides end in the same planes, but their atoms may lie differently, so its energy and stress are their means, and any pair of numbers has one for each.", "The slab is bare and stoichiometric. A learned potential (PET-OMat) chose its cut and starting positions, from which r²SCAN relaxed it, with its middle held. A reconstruction may have been missed, and no other thickness was tried.", "The values leave out spin–orbit coupling."], "structure": {"cell": {"a": 4.592}, "sites": [["Hf", "1a", 0, 0, 0], ["Hf", "3c", 0, 0.5, 0.5], ["B", "1b", 0.5, 0.5, 0.5], ["N", "3d", 0.5, 0, 0]], "relaxed_in": "r²SCAN", "starting_structure": "a calculated one, made by putting other elements into a structure from the Materials Project or the Crystallography Open Database and relaxing it with the learned potential PET-OMat", "slab": {"atoms": 40, "thickness_A": 10.3, "surface_cell": {"a": 4.59, "b": 10.27, "gamma": 90.0}}}, "values": {"mean_surface_energy_J_per_m2": 2.59, "work_function_eV": [2.67, 3.24], "mean_tensile_surface_stress_averaged_over_directions_N_per_m": 1.9, "outer_atoms_move_out_from_slab_middle_A": [{"Hf": -0.09, "N": -0.14}, {"Hf": -0.24, "N": -0.09}]}, "ground_state": {"method": "r²SCAN", "program": "dft", "energy_above_hull_meV_per_atom": 0, "magnetic_order": "none"}, "notes_on_the_results": {"notes": ["Another cut of this face gives 2.48 J/m², as the mean of its two sides."]}, "run_times": {"this_property": ["The learned potential PET-OMat, first guess at the structure, which DFT may not use (8 atoms): 10 s on 4 vCPUs (AMD EPYC).", "The learned potential PET-OMat, screening and relaxations of candidate slabs, 3 runs (at most 112 atoms): from 24 s (1 face) to 41 s (7 faces) on 16 vCPUs, summing to 92 s.", "r²SCAN relaxation in a fixed cell (24 atoms, 64 k-points, cell with vacuum, 6 steps): 99 s on 4 vCPUs (Intel Xeon 6975P-C).", "r²SCAN relaxation in a fixed cell, 3 runs (cell with vacuum, 6 steps): from 59 s (32 atoms, 48 k-points) to 1.7 min (40 atoms, 32 k-points) on 16 vCPUs (AMD EPYC), summing to 4.2 min.", "r²SCAN single point, 4 runs: from 17 s (8 atoms, 2,160 k-points) to 2.9 min (24 atoms, 144 k-points, cell with vacuum) on 4 vCPUs (Intel Xeon), summing to 6.0 min.", "r²SCAN single point, 3 runs (cell with vacuum): from 60 s (32 atoms, 108 k-points) to 89 s (40 atoms, 72 k-points) on 16 vCPUs (AMD EPYC), summing to 3.9 min.", "Together these used 3.1 vCPU-hours.", "These runs were for 4 cuts of its faces together."]}}